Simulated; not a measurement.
{"formula": "SrZn", "space_group": "P6_3/mmc", "property": "one free layer's structure and bands, and the energy to peel it off the crystal", "method": {"name": "r²SCAN+rVV10", "program": "dft", "known_error": "In our tests its exfoliation energies lay within the wide scatter of measurements for three crystals and 35% under the one measurement for a fourth, and of gapless layers only graphene has been compared, whose work function it put 0.3 eV too low."}, "notes": ["The layer's values leave out spin–orbit coupling.", "The layer was relaxed with about 14 Å of vacuum between its images, keeping its symmetry, and wasn't tested for distortions or unstable vibrations. Its cell is converged to about 0.3% by its stress, with any steps made between relaxations in fixed cells.", "The space group and the ground state are the bulk crystal's, as are the sizes of the errors in the later notes, though their warnings about the method hold for the layer too."], "caution": "Some of these results are doubtful; see the notes after them.", "values": {"exfoliation_energy_meV_per_Å2": 34.5, "exfoliation_energy_meV_per_atom": 149, "layer_band_gap_eV": 0.0, "layer_states_at_fermi_level_per_eV_per_atom": 0.55, "layer_work_function_eV": 2.68, "layer_magnetic_order": null, "layer_thickness_between_outermost_nuclei_Å": 3.95, "layer_strain_when_freed_percent": 0.5, "layer_spacing_in_the_crystal_Å": 7.87, "shortest_contact_between_layers_Å": 4.57}, "structure": {"free_layer": {"layer_group_in_its_standard_setting": "p6/mmm", "cell": {"a": 4.489, "b": 4.489, "gamma": 120.0}, "columns": ["element", "x", "y", "height_Å"], "atoms": [["Sr", 0.0, 0.0, -1.974], ["Sr", 0.0, 0.0, 1.974], ["Zn", 0.3333, 0.6667, 0.0], ["Zn", 0.6667, 0.3333, 0.0]], "relaxed_in": "r²SCAN+rVV10"}, "bulk_crystal": {"cell": {"a": 4.465, "c": 15.744}, "sites": [["Sr", "4f", "1/3", "2/3", 0.6199], ["Zn", "2b", 0, 0, 0.25], ["Zn", "2c", "1/3", "2/3", 0.25]], "relaxed_in": "r²SCAN+rVV10", "starting_structure": "a calculated one from the Alexandria database"}}, "ground_state": {"method": "r²SCAN+rVV10", "program": "dft", "energy_above_hull_meV_per_atom": 0, "magnetic_order": "ferromagnetic", "kind_of_order_is_decided_in_this_method": false}, "notes_on_the_results": {"notes": ["Those differ slightly, which adds to the error of any difference between the runs, and can by itself fail a check.", "The crystal's moments died in the free layer, and its values are without them. But its runs passed through a lower state on the way, so it may well be magnetic, and no order is given.", "The shortest contact between the crystal's layers is Sr–Sr, which may be partly a chemical bond, unlike those in the van der Waals crystals of our tests.", "The remaining notes are on the crystal's structure and ground state.", "The magnetic order is undecided, since no order with opposed spins was tried. DFT often gives a metal weak moments that the real one lacks, so this one's may not be real."]}, "run_times": {"this_property": ["r²SCAN+rVV10 single point, 2 runs (8 atoms, 845 k-points, spin-polarised): 29 s to 2.4 min each on 16 vCPUs (AMD EPYC).", "r²SCAN+rVV10 single point, 4 runs (4 atoms, 169 k-points, cell with vacuum): from 10 s to 58 s (spin-polarised) on 4 vCPUs, summing to 2.5 min.", "r²SCAN+rVV10 relaxation in a fixed cell, 4 runs (4 atoms, 169 k-points, spin-polarised, cell with vacuum): from 39 s to 84 s (both of those: 3 steps) on 16 vCPUs (AMD EPYC), summing to 3.7 min.", "r²SCAN+rVV10 single point with band energies (4 atoms, 169 k-points, bands at 90 k-points, cell with vacuum): 20 s on 4 vCPUs (AMD EPYC).", "Together these used 1.9 vCPU-hours."]}}